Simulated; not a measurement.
{"film": "amorphous InGaZnO₄ (cooled at 270 K/ps)", "defect": "an oxygen vacancy", "method": "Plane-wave PAW DFT in VASP 6.6.1, with the potentials In_d, Ga_d_GW, Zn, O and H, at 450 eV, in a periodic amorphous cell of about 72 metal atoms, made self-consistent at the one k-point (¼, ¼, ¼). Each run begins with a rough one in PBEsol, which in a charged cell gives a BRMIX warning, as it starts from neutral atoms. Every run is a single point at a structure that r²SCAN relaxed in our DFT code, in a cell that a learned potential had quenched. A defect's structure is a minimum from a search about one site. It needn't be the lowest there, nor its charge the stable one. The cell has one defect for about 100 O, and a uniform background cancels any charge. Its O are matched to the perfect film's by the least movement, which also names any vacant site, and a distance from the defect is from the nearest of that site and its H. r²SCAN and LAK are meta-GGAs, and HSE06 is a screened hybrid. A shift is a core electron's binding energy, as XPS sees it, less its element's mean in the perfect cell. An initial-state shift has no hole, and is that of the depth of r²SCAN's 1s level, for the metals too. A shift with the hole comes from the cost in total energy of taking an electron from one atom's O 1s, In 3d, Ga 2p or Zn 2p shell and out of the cell, while the valence electrons relax, without spin, and the atoms and the other core electrons are held. That cost less the 1s level's depth is set against its mean over eight O, or two atoms of that metal, drawn at random from the perfect cell, and the difference is added to the initial-state shift. A defect's cell is aligned with the perfect one on the levels of the half of the atoms that lie furthest from the defect. The atoms described are any hydroxyl's O, the nearest metal to any H on metal and, where electrons are trapped, the nearby metal or pair of metals whose spheres gain most s electrons in r²SCAN. Beside an H, those must also match the metals that hold the electrons in our DFT code. If that leaves no O or no metal, the most changed one is added, which is that within 4 Å whose 1s level the defect moves most, up or down. In, Ga and Zn count as bonded to O within 2.65, 2.35 and 2.5 Å, and to H within 2.45, 2.2 and 2.25, and H to O within 1.3.", "film's_making": "The film is modelled by 8 cubic, periodic and stoichiometric cells of 168 atoms, with no surface and no hydrogen of their own. A learned potential cooled each from a melt, at 270 K/ps from 1,900 to 700 K, at no pressure. r²SCAN relaxed the cells to zero pressure, though a cube keeps a shear stress of about 1 GPa, and aged them: it put a vacancy (neutral, and +2) or a proton at each O, or a hydride beside each metal atom, relaxed, undid that and relaxed again, and kept any form that was over 0.04 eV lower with no O–O or metal–metal bond. A wider search can still find lower ones. A sputtered or ALD film isn't made so, and its structure may differ.", "known_errors": "An initial-state shift can have the wrong sign beside a defect: in our first 450 or so defects, r²SCAN's hole added 0.4 to 1.0 eV at a hydroxyl, and took 0.3 to 1.0 eV from a metal with trapped electrons, 0.2 ± 0.1 from a hydride's metal and 0.1 ± 0.2 from an O beside a vacancy. Beside a charged defect that was alone, with no free carriers, the shifts would be roughly 0.2 eV higher for each positive charge and lower for each negative one, which can be 100% of them, and that isn't added. The few drawn atoms leave the zero of the shifts with a hole unsure by about 0.04 eV, or 8% of a shift of 0.5 eV. In five defects' cells, a cutoff of 600 eV or four k-points moved r²SCAN's shifts by at most 0.01 eV, or 2% of their mean size. Between gases, such shifts were within about 5% of those of PySCF with all electrons, though each metal had only two or three gases. No larger cell was tried, and no second code has repeated a film.", "lab_check": "Against hydroxyls' measured O 1s shifts in eight crystalline hydroxides and oxyhydroxides, r²SCAN's were 14% (0.16 eV) off on average, mostly too small, which passes our bar of 25%. LAK's and HSE06's were 12% off. In amorphous InGaZnO₄, ZnGa₂O₄ and ZnAl₂O₄, seven separations of O 1s from a metal's line, less the same in that metal's own oxide, were 92% (0.23 eV) off in r²SCAN, which misses that bar, though the sources themselves scatter by 0.1 to 0.3 eV. The shifts of metal–metal bonds in GaSe and InSe had the right sign and were 33% too small, but are too few for a test. No shift at a vacancy or a hydride was checked.", "series": "XPS shifts: oxygen vacancies in amorphous InGaZnO₄ (cooled at 270 K/ps)", "cell": {"name": "cell 2, site 153", "atoms_with_no_defect": "In24 Ga24 Zn24 O96", "side_Å": 13.05, "film's_density_g/cm³": 5.75}, "charge": "+2", "metals_about_the_vacant_site_in_the_perfect_film": "InGaZn", "atoms_within_4_Å_of_the_defect_or_described_below,_by_their_numbers_in_this_cell,_xyz_in_Å": "the vacant site: 0.00 0.00 0.00; Zn 55: 0.45 -1.67 -0.13; O 116: -0.51 -0.70 1.53; In 0: -1.65 0.55 -1.21; O 108: 0.14 0.97 -2.25; O 111: 2.29 -1.14 -0.18; O 138: -1.85 -1.46 -1.68; Ga 37: 0.72 -0.21 2.83; O 140: -3.01 0.64 0.57; O 124: -1.50 2.74 -0.49; Zn 52: 3.10 0.64 0.46; O 161: -0.60 -3.16 0.37; O 72: 2.38 0.11 2.23; O 86: 1.17 -2.14 -2.35; Zn 65: -1.58 -2.44 1.99; Zn 67: 0.95 -0.37 -3.43; In 5: -2.07 0.69 2.84; O 123: -0.11 1.35 3.37; Ga 31: 0.50 2.80 -2.44; Zn 53: -2.35 -3.04 -0.61; Ga 47: 2.99 -1.64 -1.91; O 91: 3.37 1.86 -0.99", "about_this_form": ["A wider search in r²SCAN has since found a lower form at this site and charge.", "The film doesn't go back once this defect is undone, so its changes include a lasting rearrangement."], "atoms": [{"line": "O 1s of atom 140", "is": "the most changed O within 4 Å", "neighbours_(and_how_many_O_each_metal_has)": "Ga at 1.84 Å (4 O), Ga at 1.92 Å (4 O), In at 2.24 Å (5 O), In at 2.46 Å (6 O)", "from_the_defect_Å": 3.13, "in_the_perfect_film": "Ga at 1.80 Å (4 O), Ga at 1.85 Å (4 O), In at 2.24 Å (6 O)", "moved_from_there_Å": 0.37, "initial-state_shift_in_r²SCAN_eV": 1.08, "of_which_the_change_from_the_perfect_film_eV": 1.09, "shift_with_the_hole_eV": {"r²SCAN": 1.03, "LAK": 1.06, "HSE06": 1.08}}, {"line": "Zn 2p of atom 55", "is": "the most changed metal within 4 Å", "neighbours": "O at 1.89, 1.92, 2.15 and 2.38 Å; nearest metal Zn at 3.03 Å", "from_the_defect_Å": 1.73, "in_the_perfect_film": "O at 1.93, 1.95, 2.00, 2.12 and 2.50 Å; nearest metal Zn at 2.98 Å", "moved_from_there_Å": 0.59, "initial-state_shift_in_r²SCAN_eV": 0.83, "of_which_the_change_from_the_perfect_film_eV": 1.16, "shift_with_the_hole_eV": {"r²SCAN": 0.73, "LAK": 0.8, "HSE06": 0.77}}], "other_atoms_within_4_Å": {"columns": "the atom (and its neighbours), its distance from the defect in Å, its initial-state shift in r²SCAN, and the change in that from the perfect film, in eV", "rows": ["O 116 (InGaZn2) 1.76 0.29 0.10", "In 0 (5 O, was 6 O) 2.12 0.45 1.01", "O 108 (InGaZn) 2.46 0.43 0.80", "O 111 (GaZn3) 2.56 0.61 0.71", "O 138 (In2Zn, was In2Zn2) 2.90 0.20 0.79", "Ga 37 (4 O) 2.92 0.15 0.49", "O 124 (In3Ga) 3.16 0.25 0.55", "Zn 52 (4 O) 3.20 0.71 0.31", "O 161 (Zn4) 3.24 0.06 0.34", "O 72 (InGaZn2) 3.26 0.41 0.10", "O 86 (Ga2Zn2) 3.38 0.54 0.16", "Zn 65 (5 O, was 4 O) 3.52 -0.04 0.07", "Zn 67 (4 O) 3.58 0.38 0.36", "In 5 (6 O) 3.58 0.71 0.78", "O 123 (InGa2) 3.63 0.36 0.56", "Ga 31 (4 O) 3.75 0.28 0.22", "Zn 53 (4 O, was 5 O) 3.89 0.24 0.46", "Ga 47 (4 O, was 5 O) 3.90 0.36 0.23", "O 91 (InGaZn) 3.97 0.66 0.14"]}, "initial-state_shifts_in_r²SCAN_of_the_cell's_95_O": {"mean_change_from_the_perfect_film_of_the_11_within_4_Å_eV": 0.49, "greatest_eV": {"here": 1.08, "at_the_same_sites_in_the_perfect_film": 0.89}, "number_over_+0.8_eV": {"here": 3, "at_the_same_sites_in_the_perfect_film": 3}}, "rough_addition_to_the_shifts_beside_the_defect_if_it_were_alone,_with_no_background_or_free_carriers,_as_a_point_charge_in_the_film's_calculated_static_permittivity_eV": 0.42, "mean_seconds_for_one_hole_on_16_vCPUs,_with_the_last_two_starting_from_r²SCAN's_orbitals": {"the start in PBEsol": 306, "r²SCAN": 504, "LAK": 644, "HSE06": 2908}, "run_times": ["r²SCAN ground state, with core levels and field gradients, in VASP, 2 runs (167 to 168 atoms): 727 to 799 s each on 16 vCPUs (AMD EPYC).", "single points with a core hole in r²SCAN, then LAK, then HSE06, in VASP, 2 runs (167 atoms): 3,950 to 4,778 s each on 16 vCPUs (AMD EPYC, Intel Xeon).", "LAK ground state, with core levels and field gradients, in VASP (167 atoms): 766 s on 16 vCPUs (Intel Xeon).", "HSE06 ground state, with core levels and field gradients, in VASP (167 atoms): 2,003 s on 16 vCPUs (Intel Xeon)."]}